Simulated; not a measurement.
{"formula": "MnV2Te4", "space_group": "C2/m", "property": "Bader charges", "method": {"name": "r²SCAN, with Bader's analysis of the density", "program": "our DFT code", "known_error": "In our tests on over 100 crystals, our DFT code's and VASP's mean charges of an element differed by 0.01 e in the median, and by about 0.3 e at most, in perchlorates, where our DFT code's match a calculation with all the electrons."}, "notes": ["A Bader charge is not an oxidation state: in a salt it's usually smaller, and in an alloy it also counts how the atoms share the space.", "Our own script averages the atoms' charges, and gives any maximum of the density on a bond between two like atoms of a non-metal or metalloid to those atoms.", "Electrons between the atoms, as in an electride, count as an atom's unless the density has a maximum there.", "The values leave out spin–orbit coupling.", "The remaining notes are on the crystal's structure and ground state.", "r²SCAN can give a metal moments that are too large, or that the real one lacks, and can choose the wrong order."], "structure": {"cell": {"a": 14.534, "b": 4.002, "c": 6.786, "beta": 116.49}, "sites": [["Mn", "2a", 0, 0, 0], ["V", "4i", 0.2548, 0, 0.2969], ["Te", "4i", 0.1157, 0, 0.4587], ["Te", "4i", 0.3593, 0, 0.0189]], "relaxed_in": "r²SCAN", "starting_structure": "a calculated one from the Alexandria database"}, "values": {"mean_charges_e": {"Mn": 1.0, "V": 1.13, "Te": -0.82}, "mean_basin_volumes_Å3": {"Mn": 13.6, "V": 12.3, "Te": 34.6}}, "ground_state": {"method": "r²SCAN", "program": "our DFT code", "energy_above_hull_meV_per_atom": 11, "magnetic_order": "ferromagnetic"}, "run_times": {"this_property": ["Our DFT code, r²SCAN single point with Bader charges (7 atoms, 480 k-points, spin-polarised): 36 s on 16 vCPUs (AMD EPYC)."]}}